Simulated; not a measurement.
{"formula": "AgNiF3", "space_group": "Cmcm", "property": "lattice thermal conductivity", "of": {"temperature_K": 600}, "method": {"name": "the phonons' Boltzmann equation with three-phonon, four-phonon and isotope scattering but none by spins, and wave-like tunnelling between branches, on forces from r²SCAN+U", "program": "The DFT code, phono3py 4.13 and FourPhonon 1.3, with our own scripts for the force constants", "known_error": "In our tests near 300 K, some in PBEsol, crystals that were too anharmonic for this method or had imaginary modes came out at 0.3 to 4 times the measured value."}, "notes": ["The crystal is taken as perfectly ordered, and any mixing of its elements on one kind of site, as in a solid solution, would usually lower the conductivity, and greatly if their masses differ widely.", "The forces are those of the antiferromagnetic state that was calculated, at 0 K. Heat that the spins carry is left out, and so is their scattering of phonons. That scattering would lower the lattice's part, above all where the spins are disordered. In our test at 300 K, MnF₂, MnO and MnTe, and NiO and Fe₂O₃ with a U, came out at 0.7 to 1.4 times their measured conductivities, but Cr₂O₃ at 3.4 times.", "An element's sites are numbered in the order in which the structure lists them.", "Wavevectors q are in the reciprocal axes of the conventional cell.", "The remaining notes are on the crystal's structure and ground state.", "In our tests on five chlorides and bromides, the gap in r²SCAN with a U was up to 1.5 eV too narrow. We have tested no fluoride, whose gap may be several eV too narrow.", "r²SCAN+U can choose the wrong magnetic order, or give one to a crystal that really has none."], "caution": "Some of these results are doubtful; see the notes after them.", "values": {"conductivity_W_per_m_K": null}, "structure": {"cell": {"a": 3.009, "b": 10.575, "c": 7.586}, "sites": [["Ag", "4c", 0, 0.2548, 0.25], ["Ni", "4a", 0, 0, 0], ["F", "4c", 0, 0.9455, 0.25], ["F", "8f", 0, 0.3755, 0.5436]], "relaxed_in": "r²SCAN+U (U = 2.4 eV on Ni)", "starting_structure": "a calculated one from the Materials Project"}, "ground_state": {"method": "r²SCAN+U", "program": "dft", "energy_above_hull_meV_per_atom": 7, "magnetic_order": "antiferromagnetic"}, "notes_on_the_results": {"notes": ["The conductivity isn't settled, since in displacements as large as thermal motion's at 600 K the cubic forces are 32.9% of the harmonic ones, and we trust force constants of the lattice at rest only up to 30%. The fitted force constants give no imaginary phonon.", "Its phonons' widths are on average 9.5% of their frequencies, where we trust this perturbation theory only up to 8%. Without four-phonon scattering, whose calculated rates are unsure once they are so high, the mean width would be 6.3%. The solution itself came to 1.58 W/(m K), as a mean over directions. That and the figures below may be far off, and count as no values. In our tests, crystals that were too anharmonic mostly came out at 0.4 to 0.9 times their measured conductivities, but CuI at 4 times. The force constants were fitted to the forces in 128 randomly displaced supercells, with Born charges found by perturbation theory with PBEsol+U, on the crystal as relaxed in that, with a U of 6.2 eV on Ni.", "By direction, the solution came to 2.03 W/(m K) along a, 0.85 along b and 1.87 along c.", "The heat capacity is 3.32 MJ/(m³ K). In displacements as large as classical thermal motion's, the cubic forces are 33% of the harmonic ones. The strongest bonds set that figure, which says little of a loosely held atom. Over all the modes, most of which carry little heat, the phonons' widths are on average 9.5% of their frequencies, and would be 6.3% without four-phonon scattering. Four-phonon collisions make 30% of the scattering of those that carry the heat.", "Half of the heat is carried by phonons below 78 cm⁻¹, and nine tenths below 303, in a spectrum that reaches 524. Half is carried by free paths of over 1.7 nm, in modes that hold 4.1% of the heat capacity. Half is carried by phonons that are faster than 2.0 km/s, and half by those that live longer than 0.84 ps. These medians follow whichever modes still carry the heat, so more scattering can raise them. Those figures are of the mean over directions. In the worst one, half of the heat is carried by modes that hold 0.37% of the heat capacity, and the carriers' velocities have a median component that way of 1.5 km/s, and their lifetimes a median of 3.0 ps. In the best, those are 3.0%, 1.7 km/s and 0.69 ps.", "By frequency, in steps of 50 cm⁻¹ from zero, the shares of the heat are 37, 19, 15, 10, 5, 4, 4 and 3%, with 3% above 400. By branch, counted from the lowest at each wavevector, the first 6 carry 15, 17, 13, 5, 2 and 2%, and the other 24 together 47%.", "These are the 8 modes with the largest shares of the heat on this mesh of 1,050 wavevectors, each with its number of equivalent wavevectors, its frequency, speed and lifetime, and their joint share: branch 3 at q = (0, 1/5, 0), ×2, 25 cm⁻¹, 3.9 km/s, 14 ps, 2.2%; branch 3 at q = (0, 0, 1/7), ×2, 32 cm⁻¹, 4.9 km/s, 8.1 ps, 1.9%; branch 3 at q = (1/15, 0, 0), ×2, 34 cm⁻¹, 4.2 km/s, 7.4 ps, 1.6%; branch 3 at q = (1/15, 0, 1/7), ×4, 43 cm⁻¹, 4.0 km/s, 4.3 ps, 1.4%; branch 1 at q = (0, 0, 1/7), ×2, 11 cm⁻¹, 1.7 km/s, 45 ps, 1.4%; branch 3 at q = (0, 1/5, 1/7), ×4, 42 cm⁻¹, 4.6 km/s, 3.4 ps, 1.3%; branch 2 at q = (1/15, 0, 0), ×2, 13 cm⁻¹, 1.8 km/s, 30 ps, 1.2%; branch 2 at q = (1/15, 1/5, 1/7), ×8, 28 cm⁻¹, 2.3 km/s, 6.8 ps, 1.2%. The modes nearest Γ also stand for the longer waves that the mesh misses, so their shares, and those of the lowest frequencies, depend on the mesh. The four-phonon rates are sampled at random, so the lifetime and share of a mode that is scattered mostly that way can be far off.", "It would be 35% higher without four-phonon scattering, the same with one isotope of each element, and 1% lower by relaxation times, which treat every collision as resisting the flow. Tunnelling between modes gives 28% of it, or 0.45 W/(m K), which is left out of the shares of the heat above. Our own correction for the longest sound waves, which phono3py's mesh samples poorly, gives 6% of the conductivity. In grains of 100 nm, whose walls scatter every phonon, it is 1.50 W/(m K), or 95% as much. That includes 0.45 W/(m K) of tunnelling, which was calculated again with the walls' scattering added to the modes' widths. Of the heat in those grains, tunnelling aside, half is carried below 88 cm⁻¹ and nine tenths below 309, and the lowest three branches carry 40%. With tunnelling, the conductivity within such a grain is 1.94 W/(m K) along a, 0.78 along b and 1.77 along c. Tunnelling isn't calculated again for the mean values without four-phonon scattering and with one isotope of each element, but is held at 0.45 W/(m K).", "By the fitted force constants, the lowest optical mode at Γ is 51 cm⁻¹, moving the atoms mostly along a, with 98% of its kinetic energy on Ag; and the lowest mode of the waves that double the cell, at q = (0, 0, 1/2), is 36 cm⁻¹, moving the atoms mostly along a, with 67% of its kinetic energy on Ag, 16% on F (11% on F2) and 16% on Ni. Under 40 cm⁻¹ the fit can be off by tens of cm⁻¹, and can hide a weak instability. A mode can be low because its atoms are heavy, so these shares needn't show which atom is held most loosely.", "At 600 K its phonons are strongly damped. Heat then also shifts their frequencies, which is left out, and can change the value by a third or more.", "A separate calculation of its harmonic spectrum, by frozen waves, found no imaginary mode at its own wavevectors.", "The remaining notes are on the crystal's structure and ground state.", "The crystal lies 7 meV per atom above another structure of this formula, one from our own calculations in space group Pnma."]}, "run_times": {"this_property": ["Drawing of randomly displaced supercells: 2 s on 4 vCPUs (AMD EPYC).", "r²SCAN+U single point, 96 runs (spin-polarised): from 11 s to 32 s (both of those: 40 atoms, 2×2×2 k-mesh) on 16 vCPUs (AMD EPYC), summing to 30 min.", "r²SCAN+U single point, 36 runs (spin-polarised): from 23 s (30 atoms, 2×2×2 k-mesh) to 45 s (30 atoms, 12 k-points) on 4 vCPUs (AMD EPYC), summing to 20 min.", "PBEsol+U single point (10 atoms, 96 k-points, spin-polarised): 12 s on 4 vCPUs (AMD EPYC).", "PBEsol+U relaxation (10 atoms, 96 k-points, spin-polarised, 7 steps): 26 s on 4 vCPUs (AMD EPYC).", "PBEsol+U relaxation (10 atoms, 320 k-points, spin-polarised, 2 steps): 13 s on 16 vCPUs (AMD EPYC).", "PBEsol+U single point with band energies (10 atoms, 320 k-points, bands at 139 k-points, spin-polarised): 12 s on 16 vCPUs (AMD EPYC).", "PBEsol+U single point with band energies (10 atoms, 320 k-points, bands at 42 k-points, spin-polarised): 23 s on 4 vCPUs (AMD EPYC).", "PBEsol+U DFPT permittivity and Born charges with their ground state (10 atoms, 144 k-points, further k-points of its own for the field's response, spin-polarised): 42 s on 16 vCPUs (AMD EPYC).", "phono3py and FourPhonon, phonon Boltzmann transport with three-phonon scattering and randomly sampled four-phonon processes, after a fit of force constants to given forces (10 atoms, 1,050 three-phonon q-points): 3.9 min on 16 vCPUs (Intel Xeon).", "Together these used 11 vCPU-hours."]}}